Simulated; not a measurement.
{"formula": "BaPbF6", "space_group": "R-3m", "property": "spin–orbit splittings at the band edges", "method": {"name": "r²SCAN with spin–orbit coupling", "program": "dft", "known_error": "In our tests on 11 semiconductors with no atom heavier than tellurium, r²SCAN's split-off energies were typically 5% under the measured ones (in Carrier and Wei, arXiv:cond-mat/0403409), while its gaps are usually too narrow, and its spin splittings have had only one test against measurement (Sakano et al., arXiv:1205.3005)."}, "notes": ["The bands, and so the gap, were made self-consistent with spin–orbit coupling, with no atom moved.", "The crystal has an inversion, which with time reversal keeps every level twofold, so no band's spins are split.", "The remaining notes are on the crystal's structure and ground state.", "A real form can lie above another if it is made at high pressure or temperature. DFT can also misrank two forms, as r²SCAN puts rutile above anatase, and hcp Co above bcc.", "The gap of a halide in r²SCAN is typically 25 to 35% too narrow, by our tests."], "caution": "The crystal's structure or ground state is in some doubt; see the notes after the results.", "structure": {"cell": {"a": 7.607, "c": 7.592}, "sites": [["Ba", "3a", 0, 0, 0], ["Pb", "3b", 0, 0, 0.5], ["F", "18h", 0.1213, 0.8787, 0.674]], "relaxed_in": "r²SCAN", "starting_structure": "a calculated one from the Materials Project"}, "values": {"r²SCAN_gap_without_the_coupling_eV": 3.86, "r²SCAN_gap_with_the_coupling_eV": 3.89, "valence_top_at": "Γ", "conduction_bottom_at": "Γ", "valence_spin_splitting_meV": 0, "valence_spin_splitting_coefficient_α_eV_Å": 0, "conduction_spin_splitting_meV": 0, "conduction_spin_splitting_coefficient_α_eV_Å": 0}, "ground_state": {"method": "r²SCAN", "program": "dft", "energy_above_hull_meV_per_atom": 12, "magnetic_order": "none"}, "notes_on_the_results": {"notes": ["Without the coupling, neither edge is a threefold level that lies clear of the other bands, so no split-off energy is given.", "The remaining notes are on the crystal's structure and ground state.", "The crystal lies 12 meV per atom above another structure of this formula, one built by analogy with a form of BaSnF₆, in space group R-3."]}, "run_times": {"this_property": ["r²SCAN+SOC single point with band energies (8 atoms, 108 k-points, with a search for the band edges over many further k-points): 8 s on 16 vCPUs (AMD EPYC)."]}}